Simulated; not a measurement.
{"defect": "a vacancy of O", "passivant": "2 H", "place": "0.1 Å into the amorphous Al₂O₃ from interface 1, amorphous HfO₂ under amorphous Al₂O₃", "stack": "amorphous HfO₂ on amorphous Al₂O₃", "series": ["the passivants of one O vacancy (at O221, a vacancy of O) in a stack of amorphous HfO₂ on amorphous Al₂O₃, by the passivant", "2 H, at the vacancy that O221 leaves in a stack of amorphous HfO₂ on amorphous Al₂O₃, and in stacks made from the same glass, by the share of Zr among Hf and Zr"], "model": "The clean cell has 250 atoms and is 11.0 × 11.0 Å in the plane. It repeats 12 Å of amorphous HfO₂ and 11 Å of amorphous Al₂O₃, with no vacuum. The periodic stack has 12 Å of amorphous HfO₂ and 11 Å of amorphous Al₂O₃, with two abrupt interfaces and no hydrogen. Both glasses were melted and quenched together, with walls to keep their cations from mixing, on the learned potential NEP89, and then annealed on the learned potential PET-MAD, while a restraint kept the layers from polarising along the normal. This one was chosen from 8 that r²SCAN relaxed, by their energies, gaps, built-in fields and odd coordinations. r²SCAN aged it by keeping whichever of 210 local disturbances lowered it, and relaxed its atoms and its period at a fixed area. It is one model of many possible local structures.", "method": "Plane-wave PAW DFT in our DFT code, with waves that fade out about a cutoff of 510 eV and end at 561, the one k-point (¼, ¼, ¼) and 0.01 eV of Gaussian smearing. The meta-GGA r²SCAN and the screened hybrid HSE06 each relaxed all the atoms, at a fixed lattice. The learned potential PET-MAD, which knows no charge, relaxed 38 starts of the bare defect and 56 with the passivant, and proposed their forms. Rough neutral single points, and then the relaxed states' orbitals, suggested which charges could be stable with the Fermi level between about -0.2 and 5.6 eV on HSE06's scale below. No charge past ±4 was tried, nor past ±2 in a cell that differs from the clean one only by an O atom or an added H. r²SCAN relaxed the likeliest forms, and any that were built by rule, with the charge +2, +1, 0, −1 or −2 when bare and +4, +3, +2, +1 or 0 with the passivant. In each charge that the bare defect or the passivated one held, it also relaxed any new form among the lowest two that another learned potential found from those forms and 32 or more distortions. For the bare and the passivated defect that search had two rounds, whose starts and forms are counted together, repeats included. The second had more and other distortions, and handed up to twice as many forms to r²SCAN. HSE06 relaxed the lowest of them, and further starts. Each charge's lowest state was then solved again with a free spin and a search for lower electronic states. A charge counts only if it stays at the defect, and its periodic images are removed by this study's own solution of Komsa and Pasquarello's model for layered dielectrics. The single points are only of the charges that HSE06 holds. So small a cell can't show a shallow level. A layer's band edges are calculated apart, in the same functional on a k-mesh, and lined up by the potential at its inner atoms. They are the bulk material's, and lack a thin layer's confinement, though a monolayer's are those of the lone sheet. A crystal's have r²SCAN's shift from spin–orbit coupling, which nothing else has, and a glass's lie in the tails of its bands. No energy has vibrations or temperature.", "known_errors": "Against 10 measured activation energies of H₂'s reaction with dangling bonds and of the H's loss, with zero-point terms, HSE06 was 0.35 eV off on average (16% of their size). That missed our marks, but beat predicting no change between like cases. The others' mean misses were: HISS 0.36 eV (17%), r²SCAN 0.39 eV (18%). At the Si and Ge of a channel, its barriers counted from H₂ in the gas were on average 0.33 eV too low (21%), and its energies to free an H atom 0.48 eV too high (18%). Some of the measured barriers count from H₂ dissolved in the oxide, which could move that first error by 0.1 eV (6%) either way. Those are all in Si, SiGe, SiC or SiO₂, and no other material's, passivant's or step's energy was checked. r²SCAN's anharmonic X–H stretches were on average 2.6% from 12 measured ones, some of them on free surfaces. That failed our check, as it did no better between like cases than predicting no change. Against 10 measured levels of dangling bonds at Si and SiC under SiO₂, HSE06 was 0.58 eV off on average (28% of the gap). That failed our check, as it did no better between like cases than predicting no change. On Si its +1/0 levels were on average 0.31 eV too low (28%), and its 0/−1 levels 0.13 eV too high (12%). On SiC those of a C adatom over a second-layer C, which may not be the measured centre, were 2.01 eV too high (62%). Against 46 measured levels of main-group defects in bulk crystals, placed in the middle of such stacks' channels, HSE06 gave a value for 43, and was 0.13 eV off on average (7% of the gap). That missed our marks, but beat predicting no change between like cases. Against 24 measured levels of transition metals placed likewise, HSE06 was 0.18 eV off on average (13% of the gap). That passed our check. Against 9 measured levels in insulators, which are less surely assigned, HSE06 gave a value for 7, and was 0.54 eV off on average (8% of the insulator's calculated gap), mostly too low. That missed our marks, but beat predicting no change between like cases. Against 36 measured valence offsets at insulators, HSE06 was 0.73 eV off on average (36% of their size), mostly too low. That missed our marks, but beat predicting no change between like cases. HSE06's isotropic hyperfine couplings were a median of 22% from 9 measured ones. That missed our marks, but beat predicting no change between like cases. This stack's HSE06 barrier for electrons from amorphous HfO₂ into amorphous Al₂O₃, as a mean over its interfaces, is 0.35 eV (126%) under the difference of their measured barriers on Si, and has the opposite sign, so which side's band edge is the higher is probably wrong here. A 4×4 k-mesh moved r²SCAN's formation energies of seven defects by up to 0.03 eV (about 1%) in a stack on Si that is 12 Å wide, and a Si vacancy's by 0.18 eV (about 5%) in one of 11 Å. The search for forms had one round unless the method says two, and it can miss a lower one, above all in a glass. After one round, a harder search put some charge over 0.1 eV lower in r²SCAN in 18 of 70 random defects, by 0.55 eV on average (19% of those formation energies) and up to 1.3. After two, a third round did so in 8 of 50 others, by 0.47 eV on average (23% of those formation energies) and up to 1.0. A state with fewer than two unpaired electrons had our DFT code's light search for lower electronic states, and its standard one lowered none of 180 such states. In 139 defects, VASP's r²SCAN levels on the same structures differed by 0.02 eV on average (0.8% of the first layer's HSE06 gap). In 73 cases drawn at random, a wider search from another seed found a passivated form over 0.1 eV lower in r²SCAN for 21, by up to 3.44 eV (74% of its binding energy). In 69 cases, VASP's r²SCAN binding energy on the same structures differed by 0.03 eV on average (0.5%).", "notes": ["In HSE06's charge +4 the passivant has left the vacancy's neighbours, and bonds only to O116 and O243. The vacancy has itself moved or spread, so that charge's energies and levels include a rearrangement, which the bare defect's may lack. ", "In HSE06's charge +3 the passivant has left the vacancy's neighbours, and bonds only to O201 and O50. That charge's energies and levels are those of the open vacancy with the passivant beside it.", "The lone interstitial: In HSE06's charge +1 it brings the new bond O77–H251. In HSE06's charge −1 it brings the new bonds Hf8–H251, Hf31–H251 and Hf40–H251.", "Where a charge has rebonded, that goes into its binding and reaction energies too.", "In HSE06 the conduction band of amorphous Al₂O₃ reaches into the gap of amorphous HfO₂, to 5.29 eV, so a level or a Fermi level over that lies in that band.", "At a level outside the gap of amorphous HfO₂, one of the two charges would in time give its carrier to those bands. It stays at the defect here, since this thin cell's gap is wider or its own atoms hold it.", "Bare: In HSE06's charge +2 every held start rebonded, so that the defect left the site at which it was made, or spread into the glass. A level to a charge that stayed includes that rearrangement, which needn't be undone when the carrier returns.", "Bare: In r²SCAN charge +1 lies 1.33 eV lower, by its relaxation alone, once the defect has moved to a site nearby, which isn't counted here.", "Bare: No vacancy was annealed. An ionic glass can close up around an ionised one, so charge +2 may reach lower forms, which would raise its levels. In two bulk cells of amorphous IGZO, anneals gained 0.5 to 0.9 eV, though much of that may have been the glass's own ageing.", "Bare: A level within about 1 eV of an edge of amorphous Al₂O₃ may be that of a carrier which the glass traps by itself, beside the defect.", "With the passivant: In HSE06's charge +4 every held start rebonded, so that the defect left the site at which it was made, or spread into the glass. A level to a charge that stayed includes that rearrangement, which needn't be undone when the carrier returns.", "With the passivant: In r²SCAN charge +3 lies 1.56 eV lower, by its relaxation alone, once the defect has moved to a site nearby, which isn't counted here.", "With the passivant: In r²SCAN charge +2 lies 0.83 eV lower, by its relaxation alone, once the defect has moved to a site nearby, which isn't counted here.", "With the passivant: In charge +4 it lies 1.3 Å into the amorphous Al₂O₃ from interface 1, amorphous HfO₂ under amorphous Al₂O₃."], "conventions": "Edges, levels and orbitals count from each functional's own valence edge of amorphous HfO₂, where that layer comes nearest to the bare defect, though a lone interstitial inside that layer counts from the edge at its own place. A built-in field makes that edge vary with depth, which moves any energy that changes the charge. A binding energy is what it takes to remove the passivant, and a reaction energy is negative where passivation gives energy off. An energy at an edge or at mid-gap has the Fermi level there in amorphous HfO₂, and each defect in its lowest held charge. Atoms keep their numbers in the clean stack, added ones follow those, and z runs across the layers. Each near atom is at its periodic image nearest the defect, so a bond may cross the cell's edge. An IAO charge is an atom's charge in our DFT code's intrinsic atomic orbitals.", "band_edges_eV": {"HSE06": {"amorphous HfO₂": {"valence": 0.0, "conduction": 5.55}, "amorphous Al₂O₃": {"valence": -0.15, "conduction": 5.29}}, "HISS": {"amorphous HfO₂": {"valence": 0.0, "conduction": 6.36}, "amorphous Al₂O₃": {"valence": -0.23, "conduction": 6.28}}, "TASK": {"amorphous HfO₂": {"valence": 0.0, "conduction": 5.32}, "amorphous Al₂O₃": {"valence": -0.1, "conduction": 6.02}}, "r²SCAN": {"amorphous HfO₂": {"valence": 0.0, "conduction": 4.44}, "amorphous Al₂O₃": {"valence": -0.1, "conduction": 4.28}}}, "binding_energy_eV": {"against 2 free H atoms": {"with both in charge +2": {"HSE06": 3.27, "HISS": 3.29, "r²SCAN": 3.39}, "with both in charge +1": {"HSE06": 4.35, "HISS": 4.41, "r²SCAN": 4.48}, "with both in charge 0": {"HSE06": 5.92, "HISS": 6.2, "r²SCAN": 6.15}, "at the valence edge": {"HSE06": 9.92, "HISS": 11.08, "r²SCAN": 8.35}, "at mid-gap": {"HSE06": 4.37, "HISS": 4.72, "r²SCAN": 3.9}, "at the conduction edge": {"HSE06": 5.23, "HISS": 5.26, "r²SCAN": 5.77}}, "against 2 separate atoms of interstitial H, as found at one place 5.8 Å into the amorphous HfO₂": {"at the valence edge, where HSE06 gives that the charge +1": {"HSE06": -1.49, "r²SCAN": -1.53}, "at mid-gap, where HSE06 gives that the charge +1": {"HSE06": -1.49, "r²SCAN": -1.53}, "at the conduction edge, where HSE06 gives that the charge −1": {"HSE06": -0.69, "r²SCAN": 0.29}}}, "reaction_energy_at_mid-gap_eV": {"exchanging atoms with H₂ molecules": {"HSE06": 0.16, "HISS": -0.2, "r²SCAN": 0.77}}, "effect on the gap of amorphous HfO₂": {"bare, it has a deep level in the gap, with a charge that has rebonded; with the passivant, it has a deep level in the gap, with a charge that has rebonded, but in charge +4 the passivant has left the vacancy": ["HSE06", "HISS", "TASK", "r²SCAN"]}, "lowest_held_charges_as_the_Fermi_level_rises_through_that_gap": {"bare": {"HSE06": ["+2", "−1", "−2"], "HISS": ["+2", "−1", "−2"], "TASK": ["+2", "−1", "−2"], "r²SCAN": ["+2", "−1"]}, "passivated": {"HSE06": ["+4", "+2", "0"], "HISS": ["+4", "+2", "0"], "TASK": ["+4", "+2", "0"], "r²SCAN": ["+4", "+2", "0"]}}, "charge_transition_levels_eV": {"bare": {"+2/+1, which are never the lowest together in HSE06": {"HSE06": 5.86, "HISS": 6.54, "TASK": 5.95, "r²SCAN": 5.03}, "+2/−1": {"HSE06": 4.89, "HISS": 5.55, "TASK": 4.59, "r²SCAN": 4.09}, "+1/0, which are never the lowest together in HSE06": {"HSE06": 3.93, "HISS": 4.62, "TASK": 3.34, "r²SCAN": 3.17}, "0/−1, which are never the lowest together in HSE06": {"HSE06": 4.88, "HISS": 5.5, "TASK": 4.48, "r²SCAN": 4.06}, "−1/−2": {"HSE06": 5.53, "HISS": 6.28, "TASK": 5.17}}, "passivated": {"+4/+3, which are never the lowest together in HSE06": {"HSE06": 5.97, "HISS": 6.62, "TASK": 6.12, "r²SCAN": 5.1}, "+4/+2": {"HSE06": 3.33, "HISS": 3.89, "TASK": 2.75, "r²SCAN": 2.48}, "+3/+2, which are never the lowest together in HSE06": {"HSE06": 0.69, "HISS": 1.16, "TASK": -0.62, "r²SCAN": -0.14}, "+2/+1, which are never the lowest together in HSE06": {"HSE06": 4.77, "HISS": 5.42, "TASK": 4.29, "r²SCAN": 3.94}, "+2/0": {"HSE06": 3.57, "HISS": 4.13, "TASK": 2.93, "r²SCAN": 2.72}, "+1/0, which are never the lowest together in HSE06": {"HSE06": 2.36, "HISS": 2.83, "TASK": 1.57, "r²SCAN": 1.51}}}, "agreement_of_the_functionals": {"spread_of_the_binding_energy_at_mid-gap": "0.82 eV, or 19% of HSE06's binding energy", "all_give_the_reaction_with_the_elements_one_sign": false}, "bare_at_mid-gap_in_HSE06": [{"charge": "+2", "net_spin_moment_mu_B": 0, "atoms": [{"atom": "Al123", "bonds_angstrom": {"O188": 1.827, "O100": 1.827, "O50": 1.86, "O116": 1.953, "O201": 2.017}, "iao_charge": 1.27, "iao_charge_in_the_clean_stack": 1.27}, {"atom": "Hf2", "bonds_angstrom": {"O226": 2.001, "O48": 2.004, "O247": 2.014, "O210": 2.057, "O50": 2.117}, "iao_charge": 1.61, "iao_charge_in_the_clean_stack": 1.58}, {"atom": "Hf15", "bonds_angstrom": {"O103": 1.976, "O44": 1.99, "O179": 1.998, "O50": 2.077, "O226": 2.169}, "iao_charge": 1.59, "iao_charge_in_the_clean_stack": 1.58}, {"atom": "Hf17", "bonds_angstrom": {"O197": 2.008, "O201": 2.046, "O85": 2.065, "O210": 2.12, "O81": 2.227, "O93": 2.352}, "iao_charge": 1.67, "iao_charge_in_the_clean_stack": 1.66}, {"atom": "O50", "bonds_angstrom": {"Al123": 1.86, "Hf15": 2.077, "Hf2": 2.117}, "bond_angles_degrees": [98.6, 116.3, 143.1], "iao_charge": -0.81, "iao_charge_in_the_clean_stack": -0.83}, {"atom": "Hf40", "bonds_angstrom": {"O90": 2.054, "O104": 2.054, "O89": 2.077, "O47": 2.102, "O179": 2.201, "O111": 2.243, "O226": 2.729}, "iao_charge": 1.58, "iao_charge_in_the_clean_stack": 1.58}], "distances_across_the_defect_angstrom": {"Hf2–Hf15": 3.18, "Al123–Hf2": 3.38, "Al123–Hf15": 3.74}, "new_bonds_angstrom": {"Hf8–O90": 2.28, "Hf40–O111": 2.24, "O50–Al123": 1.86}, "broken_bonds_angstrom": {"Hf17–O50": 3.42, "Hf40–O50": 4.82}, "largest_move_of_a_host_atom_angstrom": {"within 5 Å": 2.45, "beyond": 0.54}, "included_correction_for_periodic_images_eV": 0.09}], "passivated_in_HSE06": [{"charge": "+4", "net_spin_moment_mu_B": 0, "atoms": [{"atom": "H251", "bonds_angstrom": {"O116": 0.977}, "iao_charge": 0.38}, {"atom": "H252", "bonds_angstrom": {"O243": 0.987}, "iao_charge": 0.39}, {"atom": "Al123", "bonds_angstrom": {"O188": 1.808, "O100": 1.816, "O50": 1.825, "O201": 1.857}, "bond_angles_degrees": [96.0, 100.3, 107.8, 108.0, 108.8, 131.1], "iao_charge": 1.28, "iao_charge_in_the_clean_stack": 1.27}, {"atom": "Hf2", "bonds_angstrom": {"O226": 1.969, "O48": 1.988, "O210": 2.043, "O247": 2.055, "O50": 2.149}, "iao_charge": 1.6, "iao_charge_in_the_clean_stack": 1.58}, {"atom": "Hf15", "bonds_angstrom": {"O103": 1.97, "O179": 1.981, "O44": 1.996, "O50": 2.127, "O226": 2.154}, "iao_charge": 1.59, "iao_charge_in_the_clean_stack": 1.58}, {"atom": "Hf17", "bonds_angstrom": {"O197": 1.996, "O85": 2.011, "O210": 2.106, "O93": 2.173, "O201": 2.2, "O81": 2.31}, "iao_charge": 1.67, "iao_charge_in_the_clean_stack": 1.66}, {"atom": "O50", "bonds_angstrom": {"Al123": 1.825, "Hf15": 2.127, "Hf2": 2.149}, "bond_angles_degrees": [96.7, 120.2, 139.2], "iao_charge": -0.84, "iao_charge_in_the_clean_stack": -0.83}, {"atom": "Hf40", "bonds_angstrom": {"O90": 2.051, "O104": 2.058, "O89": 2.069, "O47": 2.1, "O111": 2.177, "O179": 2.228}, "iao_charge": 1.59, "iao_charge_in_the_clean_stack": 1.58}], "distances_across_the_defect_angstrom": {"Hf2–Hf15": 3.2, "Al123–Hf2": 3.45, "Al123–Hf15": 3.71}, "new_bonds_angstrom": {"Hf8–O90": 2.25, "Hf40–O111": 2.18, "O50–Al123": 1.82, "O115–Al126": 2.15, "O116–H251": 0.98, "O243–H252": 0.99}, "broken_bonds_angstrom": {"Hf17–O50": 3.43, "Hf40–O50": 4.91, "Hf40–O226": 2.86, "O116–Al123": 2.41, "Al130–O243": 3.07}, "largest_move_of_a_host_atom_angstrom": {"within 5 Å": 2.44, "beyond": 0.6}, "included_correction_for_periodic_images_eV": 0.98, "near_atoms_angstrom": {"O50": [-0.36, 0.14, -0.08], "Al123": [-0.91, 0.75, 1.55], "Hf2": [1.31, 1.05, -1.08], "Hf15": [-1.17, -0.84, -1.79], "H251": [1.68, -0.11, 1.58], "O116": [1.15, -0.15, 2.4], "O226": [0.61, 0.04, -2.62], "O247": [2.76, 0.43, 0.23], "O210": [0.05, 2.66, -1.02], "O100": [0.1, 2.21, 1.96], "O82": [2.14, -1.92, -1.04], "O201": [-2.45, 1.58, 0.93], "O245": [-2.7, -1.13, 1.15], "O188": [-1.32, -0.12, 3.08], "O103": [-0.18, -2.44, -2.36], "Al131": [3.19, -1.35, 0.17], "O44": [-2.56, -2.22, -1.43], "Hf17": [-1.94, 3.15, -0.53], "Al152": [1.48, 1.65, 3.04], "O48": [2.43, 2.48, -1.88], "O179": [-1.85, -0.35, -3.58], "Hf8": [1.28, -1.81, -3.71], "O85": [-3.16, 2.52, -2.0], "H252": [-3.01, 2.56, 2.25], "O81": [-1.25, 4.52, 1.2], "O104": [0.26, 2.72, -4.12], "Hf40": [-0.77, 1.11, -4.88], "O93": [-1.3, 4.41, -2.17], "O90": [0.49, -0.45, -5.32], "O243": [-3.15, 3.26, 2.93], "O197": [-3.47, 4.22, 0.16], "O47": [-2.54, 2.23, -4.71], "O89": [-2.04, 0.03, -6.1], "O111": [-0.25, 2.18, -6.7]}}, {"charge": "+3", "net_spin_moment_mu_B": 1, "atoms": [{"atom": "H251", "bonds_angstrom": {"O201": 1.036}, "iao_charge": 0.38}, {"atom": "H252", "bonds_angstrom": {"O50": 1.006}, "iao_charge": 0.28}, {"atom": "Al123", "bonds_angstrom": {"O188": 1.745, "O116": 1.765, "O100": 1.778}, "bond_angles_degrees": [91.7, 95.8, 125.2], "iao_charge": 0.99, "iao_charge_in_the_clean_stack": 1.27}, {"atom": "Hf2", "bonds_angstrom": {"O48": 1.93, "O226": 1.987, "O247": 2.022, "O210": 2.048, "O50": 2.411}, "iao_charge": 1.56, "iao_charge_in_the_clean_stack": 1.58}, {"atom": "Hf15", "bonds_angstrom": {"O179": 1.894, "O44": 1.977, "O103": 1.987, "O50": 2.087, "O226": 2.137}, "iao_charge": 1.55, "iao_charge_in_the_clean_stack": 1.58}, {"atom": "Hf40", "bonds_angstrom": {"O90": 1.984, "O104": 2.079, "O47": 2.08, "O111": 2.088, "O89": 2.092, "O179": 2.298}, "iao_charge": 1.56, "iao_charge_in_the_clean_stack": 1.58}, {"atom": "O50", "bonds_angstrom": {"H252": 1.006, "Hf15": 2.087, "Hf17": 2.352, "Hf2": 2.411}, "bond_angles_degrees": [94.0, 97.3, 101.4, 103.3, 104.0, 145.5], "iao_charge": -0.75, "iao_charge_in_the_clean_stack": -0.83}, {"atom": "O226", "bonds_angstrom": {"Hf2": 1.987, "Hf15": 2.137, "Hf8": 2.198}, "bond_angles_degrees": [96.7, 110.2, 136.5], "iao_charge": -0.77, "iao_charge_in_the_clean_stack": -0.76}], "distances_across_the_defect_angstrom": {"Hf2–Hf15": 3.38, "Al123–Hf2": 3.6, "Al123–Hf15": 4.46}, "new_bonds_angstrom": {"Hf40–O111": 2.09, "O50–H252": 1.01, "O201–H251": 1.04}, "broken_bonds_angstrom": {"Hf40–O50": 4.26, "Hf40–O226": 3.38, "Al123–O201": 2.69, "Al130–O243": 2.95}, "largest_move_of_a_host_atom_angstrom": {"within 5 Å": 1.23, "beyond": 0.88}, "hirshfeld_spins": {"Al123": 0.37, "O50": 0.12, "H252": 0.12, "Hf2": 0.09}, "hyperfine_couplings_MHz": [{"atom": "Al123", "isotope": "Al-27", "isotropic": 720.4, "principal_values": [684.0, 684.4, 792.7]}, {"atom": "O50", "isotope": "O-17", "isotropic": -107.6, "principal_values": [-147.1, -88.0, -87.6]}, {"atom": "O100", "isotope": "O-17", "isotropic": -45.5, "principal_values": [-58.1, -39.4, -39.0]}, {"atom": "O116", "isotope": "O-17", "isotropic": -44.6, "principal_values": [-57.7, -38.2, -37.8]}], "localised_orbitals": [{"eV": 1.64, "spin": "up", "filling": 1.0, "share_on_the_near_atoms": 0.9, "largest_shares": {"H252": 0.28, "Al123": 0.26, "O50": 0.1, "O116": 0.06}}, {"eV": 4.05, "spin": "down", "filling": 0.0, "share_on_the_near_atoms": 0.83, "largest_shares": {"H252": 0.24, "Al123": 0.2, "Hf2": 0.09, "O50": 0.08}}], "included_correction_for_periodic_images_eV": 0.47}, {"charge": "+2", "net_spin_moment_mu_B": 0, "atoms": [{"atom": "H251", "bonds_angstrom": {"O243": 1.009}, "iao_charge": 0.38}, {"atom": "H252", "bonds_angstrom": {"Al123": 1.7, "Hf2": 2.232}, "bond_angles_degrees": [116.4], "iao_charge": -0.28}, {"atom": "Al123", "bonds_angstrom": {"H252": 1.7, "O188": 1.789, "O100": 1.809, "O116": 1.981, "O201": 1.987}, "iao_charge": 1.14, "iao_charge_in_the_clean_stack": 1.27}, {"atom": "Hf2", "bonds_angstrom": {"O48": 1.981, "O226": 2.001, "O247": 2.077, "O210": 2.084, "O50": 2.222, "H252": 2.232}, "iao_charge": 1.55, "iao_charge_in_the_clean_stack": 1.58}, {"atom": "Hf15", "bonds_angstrom": {"O179": 1.926, "O50": 2.007, "O44": 2.022, "O103": 2.074, "O226": 2.141}, "iao_charge": 1.55, "iao_charge_in_the_clean_stack": 1.58}, {"atom": "Hf40", "bonds_angstrom": {"O90": 1.99, "O104": 2.068, "O47": 2.075, "O89": 2.094, "O111": 2.134, "O179": 2.26}, "iao_charge": 1.57, "iao_charge_in_the_clean_stack": 1.58}, {"atom": "O50", "bonds_angstrom": {"Hf15": 2.007, "Hf17": 2.073, "Hf2": 2.222}, "bond_angles_degrees": [98.2, 105.6, 154.4], "iao_charge": -0.77, "iao_charge_in_the_clean_stack": -0.83}, {"atom": "O226", "bonds_angstrom": {"Hf2": 2.001, "Hf8": 2.141, "Hf15": 2.141}, "bond_angles_degrees": [100.6, 101.1, 144.6], "iao_charge": -0.74, "iao_charge_in_the_clean_stack": -0.76}], "distances_across_the_defect_angstrom": {"Hf2–Hf15": 3.2, "Al123–Hf2": 3.35, "Al123–Hf15": 4.04}, "new_bonds_angstrom": {"Hf2–H252": 2.23, "Hf40–O111": 2.13, "Al123–H252": 1.7, "O243–H251": 1.01}, "broken_bonds_angstrom": {"Hf40–O50": 3.7, "Hf40–O226": 3.42, "Al130–O243": 3.1}, "largest_move_of_a_host_atom_angstrom": {"within 5 Å": 0.76, "beyond": 0.78}, "localised_orbitals": [{"eV": 5.4, "spin": "both", "filling": 0.0, "share_on_the_near_atoms": 0.37, "largest_shares": {"Hf2": 0.12, "Hf7": 0.06, "H252": 0.06, "Hf15": 0.04}}], "included_correction_for_periodic_images_eV": 0.22}, {"charge": "+1", "net_spin_moment_mu_B": 1, "atoms": [{"atom": "H251", "bonds_angstrom": {"Hf15": 2.046, "Hf2": 2.088}, "bond_angles_degrees": [96.1], "iao_charge": -0.29}, {"atom": "H252", "bonds_angstrom": {"O82": 0.986}, "iao_charge": 0.36}, {"atom": "Al123", "bonds_angstrom": {"O100": 1.783, "O188": 1.807, "O201": 1.94, "O116": 1.989}, "bond_angles_degrees": [82.6, 84.6, 97.1, 98.5, 116.3, 177.3], "iao_charge": 1.08, "iao_charge_in_the_clean_stack": 1.27}, {"atom": "Hf2", "bonds_angstrom": {"O48": 2.062, "O210": 2.088, "H251": 2.088, "O247": 2.143, "O50": 2.178, "O226": 2.186}, "iao_charge": 1.37, "iao_charge_in_the_clean_stack": 1.58}, {"atom": "Hf15", "bonds_angstrom": {"O179": 1.98, "O50": 2.004, "O44": 2.019, "H251": 2.046, "O103": 2.106, "O226": 2.222}, "iao_charge": 1.45, "iao_charge_in_the_clean_stack": 1.58}, {"atom": "Hf8", "bonds_angstrom": {"O213": 2.02, "O77": 2.041, "O103": 2.072, "O41": 2.109, "O226": 2.166, "O90": 2.247}, "iao_charge": 1.57, "iao_charge_in_the_clean_stack": 1.58}, {"atom": "O82", "bonds_angstrom": {"H252": 0.986, "Al131": 1.738, "Hf22": 2.17}, "bond_angles_degrees": [111.8, 114.5, 122.1], "iao_charge": -0.8, "iao_charge_in_the_clean_stack": -0.86}, {"atom": "Hf40", "bonds_angstrom": {"O90": 2.059, "O104": 2.062, "O47": 2.097, "O179": 2.139, "O89": 2.143, "O111": 2.437, "O226": 2.468}, "iao_charge": 1.6, "iao_charge_in_the_clean_stack": 1.58}], "distances_across_the_defect_angstrom": {"Hf2–Hf15": 3.07, "Al123–Hf2": 3.29, "Al123–Hf15": 3.98}, "new_bonds_angstrom": {"Hf2–H251": 2.09, "Hf8–O90": 2.25, "Hf15–H251": 2.05, "Hf40–O111": 2.44, "O82–H252": 0.99}, "broken_bonds_angstrom": {"Hf8–O82": 3.04, "Hf40–O50": 3.32}, "largest_move_of_a_host_atom_angstrom": {"within 5 Å": 0.63, "beyond": 0.44}, "hirshfeld_spins": {"Hf2": 0.35, "Al123": 0.24, "Hf15": 0.06}, "hyperfine_couplings_MHz": [{"atom": "Al123", "isotope": "Al-27", "isotropic": 417.6, "principal_values": [396.6, 397.6, 458.7]}, {"atom": "Hf2", "isotope": "Hf-177", "isotropic": 108.7, "principal_values": [94.1, 106.1, 126.0]}, {"atom": "O100", "isotope": "O-17", "isotropic": -47.3, "principal_values": [-59.7, -41.2, -40.9]}, {"atom": "O116", "isotope": "O-17", "isotropic": -47.3, "principal_values": [-55.8, -43.2, -42.8]}], "localised_orbitals": [{"eV": 3.22, "spin": "up", "filling": 1.0, "share_on_the_near_atoms": 0.9, "largest_shares": {"Hf2": 0.26, "Al123": 0.21, "H251": 0.12, "O100": 0.06}}, {"eV": 5.11, "spin": "down", "filling": 0.0, "share_on_the_near_atoms": 0.77, "largest_shares": {"Hf2": 0.18, "Al123": 0.14, "H251": 0.11, "Hf15": 0.09}}], "included_correction_for_periodic_images_eV": -0.01}, {"charge": "0", "net_spin_moment_mu_B": 0, "atoms": [{"atom": "H251", "bonds_angstrom": {"Al123": 1.596, "Hf2": 1.894}, "bond_angles_degrees": [164.7], "iao_charge": -0.26}, {"atom": "H252", "bonds_angstrom": {"Hf15": 1.95, "Hf2": 2.022}, "bond_angles_degrees": [100.3], "iao_charge": -0.27}, {"atom": "Al123", "bonds_angstrom": {"H251": 1.596, "O100": 1.763, "O188": 1.787, "O201": 1.913, "O116": 2.049}, "iao_charge": 1.22, "iao_charge_in_the_clean_stack": 1.27}, {"atom": "Hf2", "bonds_angstrom": {"H251": 1.894, "H252": 2.022, "O48": 2.068, "O210": 2.1, "O247": 2.116, "O226": 2.176, "O50": 2.208}, "iao_charge": 1.42, "iao_charge_in_the_clean_stack": 1.58}, {"atom": "Hf15", "bonds_angstrom": {"H252": 1.95, "O179": 1.981, "O44": 1.995, "O50": 2.019, "O103": 2.065, "O226": 2.278}, "iao_charge": 1.46, "iao_charge_in_the_clean_stack": 1.58}, {"atom": "Hf40", "bonds_angstrom": {"O90": 1.975, "O104": 2.08, "O179": 2.083, "O47": 2.133, "O89": 2.179, "O226": 2.293}, "iao_charge": 1.58, "iao_charge_in_the_clean_stack": 1.58}, {"atom": "O50", "bonds_angstrom": {"Hf15": 2.019, "Hf17": 2.122, "Hf2": 2.208}, "bond_angles_degrees": [92.2, 104.1, 151.5], "iao_charge": -0.77, "iao_charge_in_the_clean_stack": -0.83}], "distances_across_the_defect_angstrom": {"Hf2–Hf15": 3.05, "Al123–Hf2": 3.46, "Al123–Hf15": 4.11}, "new_bonds_angstrom": {"Hf2–H251": 1.89, "Hf2–H252": 2.02, "Hf15–H252": 1.95, "Al123–H251": 1.6}, "broken_bonds_angstrom": {"Hf40–O50": 3.07}, "largest_move_of_a_host_atom_angstrom": {"within 5 Å": 0.55, "beyond": 0.2}, "localised_orbitals": [{"eV": 0.53, "spin": "both", "filling": 1.0, "share_on_the_near_atoms": 0.85, "largest_shares": {"H252": 0.32, "H251": 0.17, "O226": 0.06}}], "included_correction_for_periodic_images_eV": 0.0}], "hydrogen's_vibrations_in_r²SCAN": {"charge": "+4", "stretches_with_only_that_bond's_atoms_moving_per_cm": [{"bond": "O243–H252", "length_angstrom": 0.991, "with_H": {"harmonic": 3215, "anharmonic_fundamental": 2891}, "with_D": {"harmonic": 2340, "anharmonic_fundamental": 2171}}], "harmonic_modes_of_its_H_with_all_other_atoms_held_per_cm": [724, 832, 1178, 1253, 3123, 3316], "their_zero_point_energy_eV": {"H": 0.646, "D": 0.457}}, "higher_forms_with_the_passivant": {"charge +4": {"r²SCAN": [{"eV_higher": 0.44, "net_spin_moment_mu_B": 0, "new_bonds_angstrom": {"Hf8–O90": 2.22, "Hf40–O111": 2.14, "O50–Al123": 1.93, "O50–H252": 0.98, "O243–H251": 0.98}, "broken_bonds_angstrom": {"Hf8–O82": 3.01, "Hf17–O50": 3.68, "Hf40–O50": 5.12, "Al130–O243": 3.11}}, {"eV_higher": 0.58, "net_spin_moment_mu_B": 0, "new_bonds_angstrom": {"Hf2–O82": 2.66, "Hf8–O90": 2.22, "Hf40–O111": 2.23, "O50–Al123": 1.86, "O210–H252": 0.99, "O243–H251": 0.99}, "broken_bonds_angstrom": {"Hf8–O82": 2.85, "Hf17–O50": 3.48, "Hf40–O50": 4.76, "Al130–O243": 3.09}}, {"eV_higher": 0.83, "net_spin_moment_mu_B": 0, "new_bonds_angstrom": {"Hf8–O90": 2.22, "Hf40–O111": 2.12, "O50–Al123": 1.89, "O50–H251": 0.98, "O115–Al126": 2.22, "O116–H252": 0.99}, "broken_bonds_angstrom": {"Hf8–O82": 3.02, "Hf17–O50": 3.73, "Hf40–O50": 5.19, "Hf40–O226": 2.89, "O116–Al123": 2.63}}, {"eV_higher": 1.74, "net_spin_moment_mu_B": 0, "new_bonds_angstrom": {"Hf2–O82": 2.11, "Hf6–O79": 2.7, "Hf8–O90": 2.22, "Hf22–O53": 2.35, "Hf22–O103": 2.33, "Hf40–O111": 2.38, "O50–Al123": 1.89, "Al131–O244": 1.96, "O210–H251": 0.98, "O245–H252": 0.98}, "broken_bonds_angstrom": {"Hf13–O44": 2.97, "Hf17–O50": 3.59, "Hf40–O50": 4.7, "Al132–O244": 2.86}}]}, "charge +2": {"HSE06": [{"eV_higher": 0.04, "net_spin_moment_mu_B": 0, "new_bonds_angstrom": {"Hf2–H251": 2.22, "Hf8–O90": 2.18, "Hf40–O111": 2.11, "O82–H252": 0.98, "Al123–H251": 1.73}, "broken_bonds_angstrom": {"Hf8–O82": 3.24, "Hf40–O50": 3.54, "Hf40–O226": 3.55}}], "r²SCAN": [{"eV_higher": 0.03, "net_spin_moment_mu_B": 0, "new_bonds_angstrom": {"Hf2–H251": 2.22, "Hf8–O90": 2.18, "Hf40–O111": 2.11, "O82–H252": 0.99, "Al123–H251": 1.73}, "broken_bonds_angstrom": {"Hf8–O82": 3.24, "Hf40–O50": 3.5, "Hf40–O226": 3.52}}, {"eV_higher": 0.07, "net_spin_moment_mu_B": 0, "new_bonds_angstrom": {"Hf2–H252": 2.29, "Hf40–O111": 2.13, "Al123–H252": 1.67, "O201–H251": 1.05}, "broken_bonds_angstrom": {"Hf40–O50": 3.8, "Hf40–O226": 3.38, "Al130–O243": 3.04}}, {"eV_higher": 0.56, "net_spin_moment_mu_B": 0, "new_bonds_angstrom": {"Hf2–H252": 2.2, "Hf15–H252": 2.47, "Hf40–O111": 2.14, "O50–H251": 0.98, "Al123–H252": 1.79}, "broken_bonds_angstrom": {"Hf2–O50": 2.83, "Hf40–O50": 3.27, "Hf40–O226": 3.32}}, {"eV_higher": 0.69, "net_spin_moment_mu_B": 0, "new_bonds_angstrom": {"Hf2–H252": 2.22, "Hf15–H252": 2.3, "Hf17–H251": 2.4, "O50–H251": 0.99, "Al123–H252": 1.87}, "broken_bonds_angstrom": {"Hf2–O50": 2.92}}]}, "charge +1": {"HSE06": [{"eV_higher": 0.14, "net_spin_moment_mu_B": 1, "new_bonds_angstrom": {"Hf15–H252": 2.36, "Hf40–O111": 2.13, "H251–H252": 0.78}, "broken_bonds_angstrom": {"Hf28–O184": 2.99, "Hf40–O50": 3.86, "Hf40–O226": 3.39}}], "r²SCAN": [{"eV_higher": 0.05, "net_spin_moment_mu_B": 1, "new_bonds_angstrom": {"Hf15–H252": 2.35, "Hf40–O111": 2.14, "H251–H252": 0.79}, "broken_bonds_angstrom": {"Hf28–O184": 2.95, "Hf40–O50": 3.82, "Hf40–O226": 3.34}}, {"eV_higher": 0.08, "net_spin_moment_mu_B": 1, "new_bonds_angstrom": {"Hf2–H251": 2.28, "Hf15–H252": 2.27, "Hf40–O111": 2.17, "H251–H252": 0.9}, "broken_bonds_angstrom": {"Hf28–O184": 2.96, "Hf40–O50": 3.77, "Hf40–O226": 3.16}}, {"eV_higher": 0.14, "net_spin_moment_mu_B": 1, "new_bonds_angstrom": {"Hf2–H252": 2.05, "Hf15–H252": 2.03, "Hf40–O111": 2.78, "O116–H251": 0.98}, "broken_bonds_angstrom": {"Hf40–O50": 3.17, "O116–Al123": 2.45}}, {"eV_higher": 0.82, "net_spin_moment_mu_B": 1, "new_bonds_angstrom": {"Hf2–H252": 2.18, "Hf8–O90": 2.44, "Hf15–H252": 2.36, "Hf40–O111": 2.62, "Al123–H252": 1.78, "O245–H251": 1.0}, "broken_bonds_angstrom": {"Hf40–O50": 3.11, "Al159–O245": 2.43}}, {"eV_higher": 1.8, "net_spin_moment_mu_B": 1, "new_bonds_angstrom": {"O74–Al155": 2.25, "O115–Al126": 2.13, "O116–H251": 1.0, "Al130–O178": 1.93, "O243–H252": 1.01}, "broken_bonds_angstrom": {"Hf13–O74": 3.15, "Hf39–O178": 3.32, "O116–Al123": 2.65, "Al130–O243": 3.02}}, {"eV_higher": 2.42, "net_spin_moment_mu_B": 1, "new_bonds_angstrom": {"O201–H251": 1.03, "O247–H252": 1.02}, "broken_bonds_angstrom": {"Hf40–O50": 2.99, "Al123–O201": 2.61, "Al130–O243": 2.95}}, {"eV_higher": 2.85, "net_spin_moment_mu_B": 1, "new_bonds_angstrom": {"O116–H251": 0.99, "O245–H252": 1.0}, "broken_bonds_angstrom": {"Hf40–O50": 2.85, "O116–Al123": 2.61, "Al159–O245": 2.49}}]}, "charge 0": {"HSE06": [{"eV_higher": 0.14, "net_spin_moment_mu_B": 0, "new_bonds_angstrom": {"Hf2–H251": 2.03, "Hf15–H252": 1.93, "Hf40–O111": 2.23, "Al123–H251": 1.64, "Al156–H252": 1.79}, "broken_bonds_angstrom": {"Hf28–O184": 2.99, "Hf40–O50": 3.55, "Hf40–O226": 3.35}}], "r²SCAN": [{"eV_higher": 0.17, "net_spin_moment_mu_B": 0, "new_bonds_angstrom": {"Hf2–H251": 2.03, "Hf15–H252": 1.93, "Hf40–O111": 2.25, "Al123–H251": 1.64, "Al156–H252": 1.79}, "broken_bonds_angstrom": {"Hf28–O184": 2.95, "Hf40–O50": 3.5, "Hf40–O226": 3.3}}, {"eV_higher": 0.23, "net_spin_moment_mu_B": 0, "new_bonds_angstrom": {"Hf2–H251": 2.13, "Hf15–H251": 2.43, "Hf15–H252": 1.89, "Al123–H251": 1.74, "Al156–H252": 1.78}}, {"eV_higher": 0.3, "net_spin_moment_mu_B": 0, "new_bonds_angstrom": {"Hf2–H251": 1.96, "Hf15–H251": 1.93, "Hf15–H252": 2.15, "Al123–H252": 1.67}, "broken_bonds_angstrom": {"Hf40–O50": 3.14}}, {"eV_higher": 1.05, "net_spin_moment_mu_B": 0, "new_bonds_angstrom": {"Hf2–O82": 2.7, "Hf2–H251": 1.86, "Hf2–H252": 2.04, "Hf8–O90": 2.27, "Hf15–H252": 1.98, "Hf22–O83": 2.66, "Hf40–O111": 2.41, "Al123–H251": 1.76, "Al148–O210": 1.89}, "broken_bonds_angstrom": {"Hf2–O210": 3.51, "Hf8–O82": 2.88, "Hf28–O184": 2.95, "Hf39–O83": 3.05, "Hf40–O50": 3.15, "Al148–O208": 2.84}}, {"eV_higher": 1.82, "net_spin_moment_mu_B": 0, "new_bonds_angstrom": {"Hf2–H252": 1.97, "Hf15–H252": 1.95, "O201–H251": 1.02}, "broken_bonds_angstrom": {"Hf40–O50": 3.05, "Al123–O201": 2.77, "Al130–O243": 2.85}}, {"eV_higher": 2.12, "net_spin_moment_mu_B": 0, "new_bonds_angstrom": {"Hf2–H251": 2.01, "Hf8–O90": 2.29, "Hf15–H251": 1.97, "Hf22–O53": 2.68, "O82–H252": 1.0}, "broken_bonds_angstrom": {"Hf8–O82": 3.01, "Hf40–O50": 2.89}}, {"eV_higher": 2.55, "net_spin_moment_mu_B": 0, "new_bonds_angstrom": {"Hf2–H252": 1.98, "Hf15–H252": 1.93, "Hf17–H251": 2.37, "O50–H251": 1.0}}]}}, "run_times": ["r²SCAN relaxation in our DFT code, 38 runs (249 to 251 atoms): 68 to 1,061 s each on 16 vCPUs (AMD EPYC, Intel Xeon, Intel Xeon 6975P-C).", "search of the defect's forms with the learned potential PET-MAD, 6 runs (249 to 251 atoms): 224 to 508 s each on 16 vCPUs (AMD EPYC, Intel Xeon).", "r²SCAN single point with a search for lower states in our DFT code, 8 runs (249 to 251 atoms): 233 to 792 s each on 16 vCPUs (AMD EPYC, Intel Xeon, Intel Xeon 6975P-C).", "r²SCAN rough single points on the proposed forms in our DFT code, 15 runs (249 to 251 atoms): 78 to 460 s each on 16 vCPUs (AMD EPYC, Intel Xeon, Intel Xeon 6975P-C).", "relaxations with a learned potential, and not DFT, 25 runs (249 to 251 atoms): 5 to 21 s each on one shared H100.", "HSE06 relaxation in our DFT code, 8 runs (249 to 251 atoms): 473 to 2,405 s each on 16 vCPUs (AMD EPYC, AMD EPYC 9755, Intel Xeon).", "HSE06 single point with a search for lower states in our DFT code (250 atoms): 50 s on one H200.", "HSE06 relaxation in our DFT code, 4 runs (249 to 251 atoms): 589 to 1,190 s each on 32 vCPUs (AMD EPYC, Intel Xeon).", "HSE06 single point with a search for lower states in our DFT code, 8 runs (249 to 251 atoms): 928 to 2,681 s each on 32 vCPUs (AMD EPYC, AMD EPYC 9755, Intel Xeon).", "HISS single point with a search for lower states in our DFT code, 5 runs (249 atoms): 851 to 2,491 s each on 32 vCPUs (AMD EPYC, Intel Xeon).", "HISS single point with a search for lower states in our DFT code (250 atoms): 88 s on one H200.", "TASK single point with a search for lower states in our DFT code, 6 runs (249 to 250 atoms): 205 to 1,926 s each on 16 vCPUs (AMD EPYC, Intel Xeon).", "r²SCAN relaxation in our DFT code, 43 runs (250 to 251 atoms): 13 to 59 s each on one H100.", "r²SCAN single point with a search for lower states in our DFT code, 8 runs (251 atoms): 14 to 21 s each on one H100.", "HSE06 relaxation in our DFT code, 9 runs (251 atoms): 18 to 58 s each on one H100.", "HSE06 single point with a search for lower states in our DFT code, 5 runs (251 atoms): 44 to 49 s each on one H100.", "HISS single point with a search for lower states in our DFT code, 5 runs (251 atoms): 58 to 67 s each on one H100.", "TASK single point with a search for lower states in our DFT code, 5 runs (251 atoms): 15 to 16 s each on one H100.", "r²SCAN displacements of hydrogen in our DFT code (251 atoms): 1,135 s on 16 vCPUs (AMD EPYC 9755)."]}